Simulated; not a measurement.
{"formula": "Hf3Ni2Rh", "space_group": "Cmmm", "property": "relaxed structure and formation energy", "method": {"name": "r²SCAN", "program": "dft", "known_error": "On alloys and other crystals with few anions or none in our tests, it missed measured formation enthalpies by 0.05 eV per atom and volumes by 1.5% on average. Its competing phases and elements may have used any of our builds. Put on one zero, their energies agreed within 0.13 meV per atom in nine of ten, but about one magnetic run in fifty ended in another state."}, "notes": ["A learned potential took the relaxation's first steps, and DFT finished it. No distortion of lower symmetry was looked for, except any that an order of spins or orbitals brings, so the crystal may be unstable against one.", "The values with spin–orbit coupling rest on a further run, with no atom moved. All the others leave it out.", "The hull is built from a list of measured and predicted phases of these elements, in the same method. Most of those were relaxed by a learned potential and then loosely by DFT, which in a few left the potential's cell as it was.", "In our tests the cohesive energies of 22 transition metals missed by 0.4 eV per atom on average, and a compound carries its elements' errors in proportion.", "The states at the Fermi level are averaged over about 0.1 eV.", "A label such as Hf1 counts that element's sites, in the structure's order.", "The formation energy is relative to hcp Hf, ferromagnetic fcc Ni and fcc Rh.", "Our list of phases has no other structure of this formula, so none was compared."], "structure": {"cell": {"a": 4.444, "b": 13.844, "c": 3.18}, "sites": [["Hf", "2a", 0, 0, 0], ["Hf", "4i", 0, 0.3275, 0], ["Ni", "4j", 0, 0.1518, 0.5], ["Rh", "2c", 0.5, 0, 0.5]], "relaxed_in": "r²SCAN", "before_relaxation": {"source": "a calculated one from the Alexandria database", "space_group": "Cmmm", "cell": {"a": 4.494, "b": 13.789, "c": 3.214}, "sites": [["Hf", "2a", 0, 0, 0], ["Hf", "4i", 0, 0.3284, 0], ["Ni", "4j", 0, 0.1562, 0.5], ["Rh", "2c", 0.5, 0, 0.5]]}}, "values": {"formation_energy_eV_per_atom": -0.557, "energy_above_hull_meV_per_atom": 92, "cohesive_energy_eV_per_atom": 6.2, "band_gap_eV": 0.0, "states_at_fermi_level_per_eV_per_atom": 0.64, "unenhanced_sommerfeld_coefficient_mJ_per_K2_per_mol_of_atoms": 1.52, "density_g_per_cm3": 12.83, "volume_Å3_per_atom": 16.3, "magnetic_order": "none", "formation_energy_with_spin_orbit_eV_per_atom": -0.566, "band_gap_with_spin_orbit_eV": 0.0, "states_at_fermi_level_with_spin_orbit_per_eV_per_atom": 0.62, "dimensions_of_bonding": 3, "is_polar": false, "nearest_neighbours_Å": {"Hf–Ni": 2.64, "Hf–Rh": 2.73}, "neighbours": {"Hf1": "4 Ni at 2.64 Å, 4 Rh at 2.73 Å and 6 Hf (2 at 3.18 and 4 at 3.26 Å)", "Hf2": "6 Ni (4 at 2.75 and 2 at 2.91 Å), 2 Rh at 2.87 Å and 6 Hf (2 at 3.09, 2 at 3.18 and 2 at 3.26 Å)", "Ni": "8 Hf (2 at 2.64, 4 at 2.75 and 2 at 2.91 Å), 2 Rh at 3.06 Å and 2 Ni at 3.18 Å", "Rh": "8 Hf (4 at 2.73 and 4 at 2.87 Å), 4 Ni at 3.06 Å and 2 Rh at 3.18 Å"}, "lowest_mixture_of_other_formulas": [{"formula": "HfNi", "space_group": "Cmcm", "share_of_atoms": 0.667, "formation_energy_eV_per_atom": -0.5, "structure_is_from": "the Materials Project"}, {"formula": "HfRh", "space_group": "Cmcm", "share_of_atoms": 0.333, "formation_energy_eV_per_atom": -0.946, "structure_is_by_analogy": true}], "energy_above_that_mixture_meV_per_atom": 92}, "notes_on_the_results": {"notes": ["No lower state came from starting with parallel or opposed spins."]}, "run_times": {"relaxation_and_ground_state": ["The learned potential PET-OMat, first guess at the structure, which DFT may not use (6 atoms): 13 s on 4 vCPUs (AMD EPYC).", "r²SCAN single point, 11 runs: from 8 s (6 atoms, 324 k-points, light settings) to 32 s (12 atoms, 168 k-points, spin-polarised, light settings) on 4 vCPUs (AMD EPYC), summing to 3.4 min.", "r²SCAN single point (12 atoms, 168 k-points, spin-polarised, light settings): 10 s on 16 vCPUs (AMD EPYC).", "r²SCAN relaxation (6 atoms, 384 k-points, 6 steps): 21 s on 4 vCPUs (AMD EPYC).", "r²SCAN relaxation (6 atoms, 936 k-points, 5 steps): 13 s on 16 vCPUs (AMD EPYC).", "r²SCAN single point with band energies (6 atoms, 432 k-points, bands at 367 k-points): 10 s on 16 vCPUs (Intel Xeon).", "r²SCAN single point with density of states (6 atoms, 243 k-points, 1,944-point k-mesh for the density of states): 14 s on 4 vCPUs (AMD EPYC).", "r²SCAN+SOC single point with density of states (6 atoms, 243 k-points, 1,944-point k-mesh for the density of states): 35 s on 16 vCPUs (AMD EPYC).", "Together these used 35 vCPU-minutes."]}}